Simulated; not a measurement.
{"formula": "LaAl6", "space_group": "P4/nbm", "property": "relaxed structure and formation energy", "method": {"name": "r²SCAN", "program": "dft", "known_error": "On alloys and other crystals with few anions or none in our tests, it missed measured formation enthalpies by 0.05 eV per atom and volumes by 1.5% on average. Its competing phases and elements may have used any of our builds. Put on one zero, their energies agreed within 0.13 meV per atom in nine of ten, but about one magnetic run in fifty ended in another state."}, "notes": ["The hull is built from a list of measured and predicted phases of these elements, in the same method. Most of those were relaxed by a learned potential and then loosely by DFT, which in a few left the potential's cell as it was.", "The states at the Fermi level are averaged over about 0.1 eV.", "A label such as Al1 counts that element's sites, in the structure's order.", "The formation energy is relative to double hcp La and fcc Al.", "Our list of phases has no other structure of this formula, so none was compared."], "values": {"formation_energy_eV_per_atom": -0.206, "energy_above_hull_meV_per_atom": 70, "cohesive_energy_eV_per_atom": 3.85, "band_gap_eV": 0.0, "states_at_fermi_level_per_eV_per_atom": 0.17, "unenhanced_sommerfeld_coefficient_mJ_per_K2_per_mol_of_atoms": 0.39, "density_g_per_cm3": 3.47, "volume_Å3_per_atom": 20.59, "magnetic_order": "none", "dimensions_of_bonding": 3, "is_polar": false, "nearest_neighbours_Å": {"Al–Al": 2.58, "La–Al": 3.24}, "neighbours": {"La": "12 Al (4 at 3.24 and 8 at 3.27 Å)", "Al1": "5 Al (1 at 2.60 and 4 at 2.68 Å) and 4 La at 3.27 Å", "Al2": "10 Al (3 at 2.58 to 2.68 and 7 at 3.10 to 3.22 Å) and 1 La at 3.24 Å"}, "lowest_mixture_of_other_formulas": [{"formula": "La3Al11", "space_group": "Immm", "share_of_atoms": 0.667, "formation_energy_eV_per_atom": -0.414, "structure_is_from": "the Materials Project"}, {"formula": "Al", "share_of_atoms": 0.333}], "energy_above_that_mixture_meV_per_atom": 70}, "structure": {"origin_choice": 2, "cell": {"a": 5.998, "c": 8.013}, "sites": [["La", "2c", 0.75, 0.25, 0], ["Al", "4g", 0.25, 0.25, 0.1623], ["Al", "8m", 0.0653, 0.9347, 0.3543]], "relaxed_in": "r²SCAN", "before_relaxation": {"source": "a guess, made by putting other elements into another crystal's structure, and relaxing or resizing it with learned potentials", "space_group": "P4/nbm", "origin_choice": 2, "cell": {"a": 6.011, "c": 7.96}, "sites": [["La", "2c", 0.75, 0.25, 0], ["Al", "4g", 0.25, 0.25, 0.1618], ["Al", "8m", 0.0611, 0.9389, 0.3521]]}}, "notes_on_the_results": {"notes": ["DFT reaches this structure both by itself and after a learned potential has taken the relaxation's first steps. No distortion of lower symmetry was looked for, except any that an order of spins or orbitals brings, so the crystal may be unstable against one.", "The relaxed crystal is itself among the listed phases, one built by analogy with a form of LaGa₆.", "No moments survive from a start with parallel spins.", "Its electrons could fill whole bands, but these overlap the next by at least 1.20 eV."]}, "run_times": {"relaxation_and_ground_state": ["The learned potential PET-MAD, first guess at the structure, which DFT may not use (14 atoms): 12 s on 4 vCPUs (Intel Xeon).", "r²SCAN single point, 5 runs (14 atoms): from 8 s (36 k-points, spin-polarised) to 11 s (108 k-points, spin-polarised, light settings) on 4 vCPUs (AMD EPYC), summing to 47 s.", "r²SCAN relaxation (14 atoms, 150 k-points, 8 steps): 7 s on 16 vCPUs (AMD EPYC).", "r²SCAN relaxation (14 atoms, 64 k-points, 5 steps): 11 s on 4 vCPUs (AMD EPYC).", "r²SCAN single point with band energies (14 atoms, 150 k-points, bands at 97 k-points): 12 s on 16 vCPUs (Intel Xeon).", "Together these used 9.7 vCPU-minutes."]}}